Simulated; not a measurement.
{"formula": "PbO2", "space_group": "Pa-3", "property": "phonon spectrum", "method": {"name": "harmonic phonons by finite displacements in r²SCAN", "program": "The DFT code for the forces and phonopy 4.13 for the interpolation, with our own scripts for the force constants and sums", "known_error": "In our tests on crystals that r²SCAN makes metals without moments, the entropy at 298 K was typically 2% from the measured one and at worst 13% too low (13 crystals), the highest optical frequency at Γ, without any longitudinal shift, typically 4% and at worst 14% (14), and the zone's boundary wasn't tested."}, "notes": ["The force constants are from frozen waves at 4 distinct wavevectors, on a superlattice that is at least 10 Å across.", "The electrons are smeared by 0.15 eV, which weakens any anomaly that comes from the Fermi surface.", "The sums over the modes are given whether or not the crystal survives to each temperature, and leave out anharmonicity, thermal expansion and the electrons' part.", "The k-points can move a metal's low modes far: in our tests a denser mesh raised one by half in one metal, and made a large imaginary one real in another.", "An instability that the Fermi surface causes between the calculated wavevectors could be missed, as could a weak one to a uniform strain.", "The Debye temperature is that of a Debye spectrum with the same mean frequency, and can lie far from the usual one, which rests on the sound waves.", "The dispersion's lines are in the reciprocal axes of the conventional cell, and run from Γ up to the wave that doubles the primitive cell. A point with * is interpolated, which is least sure for the lowest branches, and can make a real mode imaginary.", "The vibrations are calculated without spin–orbit coupling, which can shift them with such heavy atoms."], "caution": "Some of these results are doubtful; see the notes after them.", "values": {"has_imaginary_modes": false, "highest_frequency_cm-1": 570, "optical_frequencies_at_gamma_cm-1": [29, 29, 29, 107, 107, 116, 133, 133, 133, 170, 196, 196, 196, 238, 238, 238, 243, 346, 346, 397, 397, 397, 440, 440, 440, 533, 533, 533, 540, 540, 555, 555, 555], "frequencies_at_zone_boundary_cm-1": {"M": [55, 55, 55, 55, 116, 116, 116, 116, 149, 149, 149, 149, 166, 166, 166, 166, 251, 251, 251, 251, 411, 411, 411, 411, 464, 464, 464, 464, 503, 503, 503, 503, 563, 563, 563, 563], "R": [56, 56, 56, 56, 84, 84, 84, 84, 177, 177, 177, 177, 179, 179, 179, 179, 256, 256, 256, 256, 394, 394, 394, 394, 489, 489, 489, 489, 497, 497, 497, 497, 557, 557, 557, 557], "X": [59, 59, 75, 75, 93, 93, 108, 108, 131, 131, 156, 156, 160, 160, 171, 171, 221, 221, 270, 270, 361, 361, 394, 394, 471, 471, 479, 479, 492, 492, 533, 533, 554, 554, 562, 562]}, "dispersion_cm-1": {"(ζ, 0, 0)": {"ζ = 0": [0, 0, 0, 29, 29, 29, 107, 107, 116, 133, 133, 133, 170, 196, 196, 196, 238, 238, 238, 243, 346, 346, 397, 397, 397, 440, 440, 440, 533, 533, 533, 540, 540, 555, 555, 555], "ζ = 1/4*": [35, 40, 58, 65, 65, 84, 99, 108, 126, 129, 135, 136, 174, 178, 187, 200, 204, 234, 253, 267, 349, 381, 389, 393, 422, 440, 459, 460, 517, 520, 531, 532, 539, 557, 563, 568], "ζ = 1/2": [59, 59, 75, 75, 93, 93, 108, 108, 131, 131, 156, 156, 160, 160, 171, 171, 221, 221, 270, 270, 361, 361, 394, 394, 471, 471, 479, 479, 492, 492, 533, 533, 554, 554, 562, 562]}, "(ζ, ζ, 0)": {"ζ = 0": [0, 0, 0, 29, 29, 29, 107, 107, 116, 133, 133, 133, 170, 196, 196, 196, 238, 238, 238, 243, 346, 346, 397, 397, 397, 440, 440, 440, 533, 533, 533, 540, 540, 555, 555, 555], "ζ = 1/4*": [46, 52, 66, 70, 85, 97, 104, 113, 129, 130, 140, 141, 168, 175, 177, 195, 211, 247, 248, 270, 372, 383, 405, 417, 421, 430, 457, 477, 510, 515, 520, 532, 536, 563, 566, 569], "ζ = 1/2": [55, 55, 55, 55, 116, 116, 116, 116, 149, 149, 149, 149, 166, 166, 166, 166, 251, 251, 251, 251, 411, 411, 411, 411, 464, 464, 464, 464, 503, 503, 503, 503, 563, 563, 563, 563]}, "(ζ, ζ, ζ)": {"ζ = 0": [0, 0, 0, 29, 29, 29, 107, 107, 116, 133, 133, 133, 170, 196, 196, 196, 238, 238, 238, 243, 346, 346, 397, 397, 397, 440, 440, 440, 533, 533, 533, 540, 540, 555, 555, 555], "ζ = 1/4*": [50, 50, 55, 83, 83, 95, 121, 121, 123, 143, 145, 145, 170, 170, 181, 194, 222, 248, 248, 270, 390, 390, 415, 415, 435, 441, 441, 485, 508, 508, 517, 517, 541, 567, 567, 569], "ζ = 1/2": [56, 56, 56, 56, 84, 84, 84, 84, 177, 177, 177, 177, 179, 179, 179, 179, 256, 256, 256, 256, 394, 394, 394, 394, 489, 489, 489, 489, 497, 497, 497, 497, 557, 557, 557, 557]}}, "density_of_states": {"bin_width_cm-1": 40, "percent_of_modes": [1, 11, 10, 12, 12, 3, 8, 0, 0, 6, 6, 7, 10, 7, 8]}, "mean_frequency_cm-1": 295, "mean_frequency_by_element_cm-1": {"Pb": 124, "O": 380}, "debye_temperature_of_the_mean_frequency_K": 565, "widest_gap_cm-1": 74, "branch_groups": [{"branches": 20, "range_cm-1": [0, 272], "kinetic_energy_percent": {"Pb": 58, "O": 42}}, {"branches": 16, "range_cm-1": [346, 570], "kinetic_energy_percent": {"O": 98}}], "zero_point_energy_meV_per_atom": 54.8, "vibrational_free_energy_meV_per_atom": {"50 K": 54, "100 K": 52, "200 K": 38, "298 K": 17, "600 K": -88, "1000 K": -283}, "vibrational_entropy_J_per_K_mol_atoms": {"50 K": 2.7, "100 K": 7.9, "200 K": 17.3, "298 K": 24.8, "600 K": 40.4, "1000 K": 52.7}, "isochoric_heat_capacity_J_per_K_mol_atoms": {"50 K": 5.0, "100 K": 10.3, "200 K": 17.0, "298 K": 20.4, "600 K": 23.6, "1000 K": 24.4}, "isochoric_specific_heat_at_298_K_J_per_g_K": 0.256, "mean_on_site_force_constant_N_per_m": {"Pb": 261, "O": 158}, "rms_displacement_along_one_axis_at_298_K_Å": {"Pb": 0.072, "O": 0.099}, "rms_displacement_along_one_axis_at_0_K_Å": {"Pb": 0.03, "O": 0.061}}, "measured": ["Measured on PbO2 (P42/mnm): heat capacity 21.55 J/(K·mol of atoms) (298 K).", "Measured on PbO2 (β, tetragonal, P42/mnm): heat capacity 64.6 J/(mol K), or 21.5 J/(K·mol of atoms) (298 K).", "Measured on PbO2 (P42/mnm): highest zone-centre phonon 653 cm⁻¹ (Raman).", "Measured on PbO2 (tetragonal, P42/mnm): standard entropy 68.6 J/(mol K) (298 K).", "Measured on PbO2 (P42/mnm): standard entropy 69 J/(mol K) (298 K).", "Measured on PbO2 (P42/mnm): standard entropy 68.6 J/(mol K) (298.15 K)."], "structure": {"cell": {"a": 5.367}, "sites": [["Pb", "4a", 0, 0, 0], ["O", "8c", 0.3369, 0.3369, 0.3369]], "relaxed_in": "r²SCAN", "starting_structure": "a calculated one from the Materials Cloud three-dimensional crystals database, as copied in the data set Massive Atomic Diversity"}, "ground_state": {"method": "r²SCAN", "program": "dft", "energy_above_hull_meV_per_atom": 35, "magnetic_order": "none"}, "notes_on_the_results": {"notes": ["The zone's boundary is listed only where a wave doubles the cell. The softest mode there has 90% of its kinetic energy on Pb. Pb moves furthest.", "It's calculated as a metal, without LO–TO splitting, so if the real crystal has a gap, the top of each band of modes may be too low.", "The remaining notes are on the crystal's structure and ground state.", "The crystal lies 35 meV per atom above another structure of this formula, a measured one (COD 9014175) in space group P4_2/mnm.", "The ground state's bands, in r²SCAN, touch or overlap only slightly, and that functional can close a real gap."]}, "run_times": {"this_property": ["r²SCAN single point (12 atoms, 864 k-points): 15 s on 4 vCPUs (AMD EPYC).", "r²SCAN single point, 16 runs: from 24 s (12 atoms, 864 k-points) to 70 s (24 atoms, 432 k-points) on 16 vCPUs (AMD EPYC), summing to 14 min.", "phonopy, phonon spectrum and thermal properties from given force constants (12 atoms): 2 s on 4 vCPUs (Intel Xeon).", "phonopy, phonon density of states from given force constants (12 atoms): 2 s on 4 vCPUs (Intel Xeon).", "phonopy, phonon dispersion from given force constants (12 atoms): 1 s on 4 vCPUs (AMD EPYC).", "Together these used 3.7 vCPU-hours."]}}